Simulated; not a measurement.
{"formula": "LaAgTeS", "space_group": "R-3m", "property": "electronic permittivity and Born charges", "method": {"name": "HSE06 perturbation theory, with the ions held, on the structure from r²SCAN+rVV10", "program": "dft", "known_error": "In our tests of HSE06 on 19 crystals without moments, the electronic permittivity was typically 2% from the measured one, and at worst 35% too low."}, "notes": ["The indices and the reflectance, at normal incidence, hold well below the gap and above the vibrations, and the polarisability is by Clausius and Mossotti's relation. A single permittivity is a mean over directions, and the single index and the reflectance follow from the mean electronic permittivity. The principal indices are listed lowest first, and the birefringence is their spread.", "Tensors have x along a and y in the plane of a and b, and a Born tensor is that of the atom at its site's listed position, with a row for each direction of the field.", "The structure's stability wasn't tested in HSE06.", "The values leave out spin–orbit coupling.", "The remaining notes are on the crystal's structure and ground state.", "r²SCAN+rVV10 puts Cu's and Ag's filled d levels too high, so such a compound's gap is typically 0.6 to 1.1 eV too narrow, and can close.", "With spin–orbit coupling a gap in r²SCAN+rVV10 is usually too narrow, so it needn't be nearer the real one than the gap without."], "caution": "Some of these results are doubtful; see the notes after them.", "structure": {"cell": {"a": 4.676, "c": 35.118}, "sites": [["Ag", "6c", 0, 0, 0.1928], ["La", "6c", 0, 0, 0.3861], ["Te", "6c", 0, 0, 0.1115], ["S", "6c", 0, 0, 0.3034]], "relaxed_in": "r²SCAN+rVV10", "starting_structure": "a calculated one from the Alexandria database"}, "values": {"electronic_permittivity": 7.45, "refractive_index": 2.73, "principal_refractive_indices": [2.725, 2.731, 2.731], "birefringence": 0.006, "reflectance_below_the_gap": 0.215, "electronic_polarisability_Å3_per_formula_unit": 18.1, "electronic_permittivity_tensor": [[7.46, 0, 0], [0, 7.46, 0], [0, 0, 7.43]], "born_charges_e": [{"site": "Ag", "mean": 1.19, "tensor": [[1.24, 0, 0], [0, 1.24, 0], [0, 0, 1.08]]}, {"site": "La", "mean": 4.24, "tensor": [[4.27, 0, 0], [0, 4.27, 0], [0, 0, 4.17]]}, {"site": "Te", "mean": -2.49, "tensor": [[-2.57, 0, 0], [0, -2.57, 0], [0, 0, -2.33]]}, {"site": "S", "mean": -2.93, "tensor": [[-2.94, 0, 0], [0, -2.94, 0], [0, 0, -2.93]]}]}, "ground_state": {"method": "r²SCAN+rVV10", "program": "dft", "energy_above_hull_meV_per_atom": 14, "magnetic_order": "none"}, "notes_on_the_results": {"notes": ["Those differ slightly, which adds to the error of any difference between the runs, and can by itself fail a check.", "The field's first k-mesh was too coarse, so HSE06's response is from a finer one."]}, "run_times": {"this_property": ["HSE06 single point (8 atoms, 25 k-points): 9 s on 16 vCPUs (AMD EPYC).", "HSE06 DFPT permittivity and Born charges with their ground state (8 atoms, 25 k-points): 6.8 min on 16 vCPUs (AMD EPYC).", "r²SCAN DFPT permittivity and Born charges with their ground state (8 atoms, 25 k-points): 72 s on 4 vCPUs (AMD EPYC).", "r²SCAN DFPT permittivity and Born charges with their ground state (8 atoms, 100 k-points, further k-points of its own for the field's response): 23 s on 16 vCPUs (AMD EPYC).", "HSE06 DFPT permittivity and Born charges with their ground state (8 atoms, 100 k-points, further k-points of its own for the field's response): 89 s on 32 vCPUs (AMD EPYC).", "Together these used 2.8 vCPU-hours."]}}